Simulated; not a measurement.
{"formula": "Fr2AmO4", "space_group": "I4/mmm", "property": "magnetic ordering temperature, exchange couplings and magnons", "method": {"name": "r²SCAN linear response, with a classical Monte Carlo", "program": "The DFT code and UppASD 6.0.2", "known_error": "Our tests had too few crystals with such spins to give its error."}, "notes": ["These values belong to the calculated collinear order, which may well not be the real one, and another order would have others.", "The spins are turned slightly, with all the electrons free to relax, and the energy is mapped on E = −Σ J e·e over pairs of unit vectors, so a positive J favours parallel spins.", "The response is on a k-mesh of 108 points, with 152 empty bands and a smearing of 0.05 eV.", "The Curie–Weiss temperature is much rougher than an ordering temperature, and can have the wrong sign where couplings compete.", "With the same couplings, quantum spins S would have mean-field and Curie–Weiss temperatures (S + 1)/S times as large as these classical ones.", "An element's sites are numbered as they come in the structure.", "The remaining notes are on the crystal's structure and ground state.", "Rough estimates, from structures that learned potentials relaxed, put some other structures of this formula higher, and DFT didn't calculate them.", "Nearly all the compounds of Am and Fr from which the hull is built are copies of like elements' compounds, so a missing competing phase is likelier than usual.", "A partly filled 5f shell has several states in r²SCAN, and a calculation can end in one that is up to 0.1 eV per atom above the lowest, with another gap and another ranking of the magnetic orders. In our tests against measurement, r²SCAN bound trivalent americium too weakly, by about 0.8 eV for each Am atom, and tetravalent by 0.4. So it can make americium divalent where it really isn't.", "The ground state's moments on americium are the spins alone, without the orbital moments that spin–orbit coupling brings. In trivalent americium, the usual kind, the orbital moment cancels the spin, so americium may really have no moment.", "r²SCAN puts the filled 5f levels of americium too high and the empty ones too low, so the real gap may be much wider than r²SCAN's, as it was by 1.5 to 2 eV in our tests of three dioxides.", "r²SCAN can choose the wrong magnetic order, or give one to a crystal that really has none."], "caution": "Some of these results are doubtful; see the notes after them.", "values": {"neel_temperature_K": null}, "structure": {"cell": {"a": 4.428, "c": 15.329}, "sites": [["Fr", "4e", 0, 0, 0.3496], ["Am", "2a", 0, 0, 0], ["O", "4c", 0, 0.5, 0], ["O", "4e", 0, 0, 0.1217]], "relaxed_in": "r²SCAN", "starting_structure": "a guess, made by putting other elements into another crystal's structure, with its cell estimated from like compounds, by learned potentials and a fit to DFT's volumes"}, "ground_state": {"method": "r²SCAN", "program": "dft", "energy_above_hull_meV_per_atom": 0, "magnetic_order": "antiferromagnetic", "kind_of_order_is_decided_in_this_method": false}, "notes_on_the_results": {"notes": ["Because of the f moments of Am, none of the figures below is given as a value.", "In this calculation it is an insulator, with a gap of 0.41 eV. That is judged on a k-mesh, between whose points so narrow a gap may close. Its spins are Am 3.01 μB, with what they induce around them. The moments on O1 (0.13 μB) and O2 (0.18 μB) count as induced, and not as spins. Spin–orbit coupling is left out, and the functional describes the f moments of Am badly, so what follows may be far from the truth.", "The chief couplings in meV, each with the first atom's number of such neighbours and how their spins lie: Am–Am −14.0 (2 at 4.43 Å, opposed), +10.0 (2 at 4.43 Å, parallel), +1.1 (4 at 6.26 Å, opposed), −0.6 (2 at 8.86 Å, parallel), 0.0 (2 at 8.86 Å, parallel).", "All of one atom's couplings add up to: Am +42.9 meV. In such a sum each counts as positive where it favours this order. The model fades them out between 7 and 14 Å, and each sum is of the faded ones, though the chief couplings are given whole. Pairs that the crystal's symmetry relates have different couplings in this order, which no Heisenberg model on a rigid lattice would give. One cause may be that the order strains the cell, so that the pairs' lengths differ from those listed by up to 0.02 Å. The couplings are therefore averaged for all but the magnons, and then add up to: Am −5.33 meV. In the model, parallel spins lie 0.20 meV per spin below this order, with the structure held.", "Cooled in UppASD, the model ends in a spiral or canted state, 8.4 meV per spin below this order. In that state the Am–Am pairs at 4.43 Å that are parallel in this order have a mean cosine of −1.00, and the Am–Am pairs at 6.26 Å that are opposed in this order have a mean cosine of +1.00.", "In a classical Monte Carlo (UppASD) the cooled state orders at 21 K, against 44 K in mean field. That state isn't the collinear order that was calculated. Couplings from small turns may not hold so far from the calculated order, so they suggest only that turning some spins would lower it. In one direction its order has next to no stiffness, since its layers or chains are hardly coupled or since couplings cancel, and a lone layer or chain of such spins never quite orders. So the Monte Carlo's figure is only an estimate: the temperature at which the order spreads across the finite sample that was simulated, or across one of its layers. Whether and where the real crystal orders would depend on its anisotropy and on quantum fluctuations, which are left out. The Curie–Weiss temperature is −19 K for these classical spins.", "The remaining notes are on the crystal's structure and ground state.", "The magnetic order is undecided, since the states that were compared may fill their orbitals differently."]}, "run_times": {"this_property": ["r²SCAN single point (14 atoms, 60 k-points, spin-polarised, light settings): 48 s on 4 vCPUs (Intel Xeon).", "r²SCAN single point with exchange couplings (14 atoms, 108 k-points, spin-polarised): 8.2 min on 16 vCPUs (Intel Xeon).", "UppASD, classical Heisenberg Monte Carlo temperature scan with the model's ground state and spin waves (2 spins and 80 couplings per cell, supercells of some thousands of spins): 54 s on 16 vCPUs (Intel Xeon).", "Together these used 2.5 vCPU-hours."]}}